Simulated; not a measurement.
{"formula": "C6H8Be2F6N4", "space_group": "C2/c", "property": "electric field gradients and quadrupole couplings", "method": {"name": "r²SCAN+rVV10", "program": "dft", "known_error": "In our tests on 74 crystals, 83 quadrupole couplings of various elements lay typically 10% from the measured ones, and within 25% four times in five, though small ones can be far off."}, "notes": ["The gradients are for atoms at rest. Vzz is the tensor's principal value of largest size. A coupling is the size of eQVzz/h, for the isotope's tabulated quadrupole moment Q (Stone, IAEA, INDC(NDS)-0833, 2021). A site's number counts its element's sites in the structure's order.", "Our tests had no ²H, and no ¹⁴N in a molecule. Where water or a CH₃, NH₃ or NH₄ group turns, a measured coupling is an average, and can be far smaller.", "The remaining notes are on the crystal's structure and ground state.", "The gap in r²SCAN+rVV10 is typically 20 to 30% too narrow, by our tests."], "caution": "Some of these results are doubtful; see the notes after them.", "structure": {"cell": {"a": 14.487, "b": 4.543, "c": 14.111, "beta": 101.46}, "sites": [["Be", "8f", 0.2112, 0.1207, 0.2902], ["C", "8f", -0.0031, 0.2442, 0.8878], ["C", "8f", 0.0252, 0.1096, 0.9781], ["C", "8f", 0.1123, 0.2355, 0.0179], ["N", "8f", 0.0637, 0.4344, 0.8762], ["N", "8f", 0.133, 0.4283, 0.9543], ["H", "8f", 0.0655, 0.2134, 0.6674], ["H", "8f", 0.0715, 0.4227, 0.3197], ["H", "8f", 0.1591, 0.2023, 0.0865], ["H", "8f", 0.1887, 0.4285, 0.4566], ["F", "8f", 0.1094, 0.2132, 0.2503], ["F", "8f", 0.2219, 0.2188, 0.7701], ["F", "8f", 0.2431, 0.1841, 0.3972]], "relaxed_in": "r²SCAN+rVV10", "starting_structure": "a measured one from the Crystallography Open Database"}, "values": {"sites": {"Be": {"Vzz_1e21_V_per_m2": -0.27, "asymmetry": 0.85, "isotope": "9Be", "quadrupole_coupling_size_MHz": 0.344, "highest_NQR_line_MHz": 0.192}, "C1": {"Vzz_1e21_V_per_m2": -2.77, "asymmetry": 0.35}, "C2": {"Vzz_1e21_V_per_m2": 0.96, "asymmetry": 0.18}, "C3": {"Vzz_1e21_V_per_m2": -2.75, "asymmetry": 0.36}, "N1": {"Vzz_1e21_V_per_m2": 6.99, "asymmetry": 0.56, "Vzz_axis": "towards a neighbouring N", "isotope": "14N", "quadrupole_coupling_size_MHz": 3.45, "highest_NQR_line_MHz": 3.07}, "N2": {"Vzz_1e21_V_per_m2": 6.96, "asymmetry": 0.61, "Vzz_axis": "towards a neighbouring N", "isotope": "14N", "quadrupole_coupling_size_MHz": 3.44, "highest_NQR_line_MHz": 3.11}, "H1": {"Vzz_1e21_V_per_m2": 2.82, "asymmetry": 0.1, "isotope": "2H", "quadrupole_coupling_size_MHz": 0.195, "highest_NQR_line_MHz": 0.151}, "H2": {"Vzz_1e21_V_per_m2": 2.11, "asymmetry": 0.25, "isotope": "2H", "quadrupole_coupling_size_MHz": 0.146, "highest_NQR_line_MHz": 0.119}, "H3": {"Vzz_1e21_V_per_m2": 2.87, "asymmetry": 0.07, "isotope": "2H", "quadrupole_coupling_size_MHz": 0.198, "highest_NQR_line_MHz": 0.152}, "H4": {"Vzz_1e21_V_per_m2": 2.68, "asymmetry": 0.14, "isotope": "2H", "quadrupole_coupling_size_MHz": 0.185, "highest_NQR_line_MHz": 0.146}, "F1": {"Vzz_1e21_V_per_m2": 5.68, "asymmetry": 0.59}, "F2": {"Vzz_1e21_V_per_m2": 8.06, "asymmetry": 0.35}, "F3": {"Vzz_1e21_V_per_m2": 5.97, "asymmetry": 0.18}}}, "ground_state": {"method": "r²SCAN+rVV10", "program": "dft", "energy_above_hull_meV_per_atom": 178, "magnetic_order": "none"}, "notes_on_the_results": {"notes": ["By Löwdin's projections, N1's p orbital along the axis of Vzz holds 1.05 electrons, and the two across it 1.39 each on average; N2's p orbital along the axis of Vzz holds 1.05 electrons, and the two across it 1.39 each on average. These counts move charge from anions to cations, so they compare only between sites with like neighbours, and to about 0.03 electron. In our tests such counts followed large changes of a gradient, but not always those of about 10%.", "Where the asymmetry is near 1, Vzz's sign and axis say little.", "The remaining notes are on the crystal's structure and ground state.", "Its volume ends 5% smaller than in the measured structure from which it began. The calculation leaves out thermal and zero-point expansion."]}, "run_times": {"this_property": ["r²SCAN+rVV10 single point with electric field gradients (52 atoms, 80 k-points): 15 s on 16 vCPUs (AMD EPYC).", "r²SCAN+rVV10 single point (52 atoms, 80 k-points): 23 s on 16 vCPUs (AMD EPYC).", "Together these used 10 vCPU-minutes."]}}